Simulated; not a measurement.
{"formula": "Y3SbP", "space_group": "Pnma", "property": "Mössbauer parameters", "of": {"nucleus": "121Sb"}, "method": {"name": "r²SCAN+rVV10", "program": "dft", "known_error": "In our tests its isomer shifts missed 16 measured ones by 0.5 mm/s on average, and its quadrupole couplings missed 83 measured ones of various elements, three of them Sb's, by 10% in the median."}, "notes": ["The parameters are for atoms at rest. Velocities are for the γ ray of 37.13 keV. The coupling is eQVzz, for the ground level's tabulated quadrupole moment Q of −543 mb (Stone, IAEA, INDC(NDS)-0833, 2021).", "The hyperfine field rests on the calculated magnetic order, leaves out its orbital and dipolar parts, and isn't given as a value. At Sb in Pd₂MnSb it was 15% too large (Phys. Rev. C 13, OSTI 7362589).", "The isomer shift is against InSb, from the density at the nucleus by a straight line that is fitted to the measured shifts of 16 sites. In our tests that line put InSb itself at +0.47 mm/s, and not at zero. How well it ranks similar crystals hasn't been tested.", "Spin–orbit coupling is left out, which can move the gradients at and beside Sb. In our tests it moved some heavy elements' by next to nothing, and Bi's in Bi₂Se₃ by over half.", "The gradients are those of the magnetic state, whose order, uneven filling of the orbitals or slight distortion can give a site a gradient or an asymmetry that the structure's symmetry forbids."], "caution": "The crystal's structure or ground state is in some doubt; see the notes after the results.", "values": {"sites": {"Sb": {"isomer_shift_mm_per_s": 1.82, "quadrupole_coupling_mm_per_s": 4.06, "Vzz_1e21_V_per_m2": -9.25, "asymmetry": 0.5, "Vzz_axis": "along b", "contact_hyperfine_field_T": null}}}, "structure": {"cell": {"a": 8.386, "b": 4.186, "c": 14.715}, "sites": [["Y", "4c", 0.0225, 0.25, 0.11], ["Y", "4c", 0.1611, 0.25, 0.5196], ["Y", "4c", 0.3093, 0.25, 0.7839], ["Sb", "4c", 0.4102, 0.25, 0.1785], ["P", "4c", 0.1733, 0.25, 0.9454]], "relaxed_in": "r²SCAN+rVV10", "starting_structure": "a calculated one from the Alexandria database"}, "ground_state": {"method": "r²SCAN+rVV10", "program": "dft", "energy_above_hull_meV_per_atom": 42, "magnetic_order": "ferromagnetic", "kind_of_order_is_decided_in_this_method": false}, "notes_on_the_results": {"notes": ["At Sb the calculation gives a contact hyperfine field of +0.1 T, counted as positive along the crystal's net spin moment.", "By Löwdin's projections, Sb's valence shell holds 1.50 s and 3.94 p electrons, of which the p orbital along the axis of Vzz holds 1.34 electrons, and the two across it 1.30 each on average. These counts move charge from anions to cations, so they compare only between sites with like neighbours, and to about 0.03 electron. In our tests an imbalance of under 0.2 electron followed the gradient poorly. In a few test crystals an s electron was worth about −19 mm/s of shift, and a p electron +1.", "The remaining notes are on the crystal's structure and ground state.", "The magnetic order is undecided, since a rougher run with opposed spins, which are slight within the atomic spheres, ended near or below parallel spins and wasn't followed up. DFT often gives a metal weak moments that the real one lacks, so this one's may not be real."]}, "run_times": {"this_property": ["r²SCAN+rVV10 single point with electric field gradients, 2 runs (20 atoms, spin-polarised): 1.7 min (180 k-points) and 2.1 min (396 k-points) on 16 vCPUs.", "r²SCAN+rVV10 single point (20 atoms, 180 k-points, spin-polarised): 1.7 min on 16 vCPUs (AMD EPYC).", "Together these used 89 vCPU-minutes."]}}